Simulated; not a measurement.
{"formula": "C7H14ClN10NdO6", "space_group": "P-1", "property": "orbital make-up of the electronic states", "method": {"name": "r²SCAN+rVV10, with Löwdin's projections of the states", "program": "our DFT code", "known_error": "In our tests on 61 crystals, our DFT code and VASP agreed within 0.05 eV on a centre and 1 point on a share nine times in ten, but another choice of orbitals often changes a share by 10 to 60% of itself, and typically moves a centre by 0.1 eV, or by 0.3 for an early metal's d and 0.7 for a metal's p."}, "notes": ["Our DFT code projects the states on free atoms' orbitals, made orthogonal by Löwdin's method, and our own script averages over energy, so counts and shares are approximate.", "A shell's centre is the mean energy of the middle 80% of its filled states, over all its element's atoms, and its marks are the means around their 10% and 90% points. Its count includes its share of the bonds, so a formally empty shell has one too.", "Energies are from the valence-band top, and states are counted down to −12 eV. A shell may have gaps between its marks, so its centre is a mean and needn't be a level. Weight in a distant band can pull a mark far out, and the centre too.", "The shares of the highest filled and the lowest empty state are means over any states that are degenerate with them. Those within 0.3 eV can differ, since a flatter band nearby can outweigh that state.", "The rest of the states lies in shells that aren't named, such as most elements' outer s, or in no orbital, as between the atoms. Most metals' empty p shells aren't projected on, so their neighbours' counts and shares take in part of that weight.", "The d shell of Nd is wide enough to take in part of the neighbours' states, so its weight in the filled states can be too high.", "The remaining notes are on the crystal's structure and ground state.", "Nd is calculated as trivalent, with its 4f electrons held in the core, so their moment and levels are left out. Its PAW file is pslibrary's, regenerated with an added f projector that was set by agreement with VASP.", "The gap in r²SCAN+rVV10 is usually too narrow, but the 4f levels that are left out, above all Pr's and Tb's, can really lie inside a wide gap, and make the real one narrower still."], "caution": "Some of these results are doubtful; see the notes after them.", "values": {"filled_shells": {"Nd 5d": {"electrons_per_atom": 1.2, "centre_eV": -3.86, "lower_mark_eV": -7.6, "upper_mark_eV": -1.4}, "C 2p": {"electrons_per_atom": 2.3, "centre_eV": -5.89, "lower_mark_eV": -9.7, "upper_mark_eV": -2.5}, "O 2p": {"electrons_per_atom": 4.7, "centre_eV": -3.64, "lower_mark_eV": -7.5, "upper_mark_eV": -1.1}, "N 2p": {"electrons_per_atom": 3.4, "centre_eV": -4.77, "lower_mark_eV": -10.3, "upper_mark_eV": -0.8}, "H 1s": {"electrons_per_atom": 0.6, "centre_eV": -6.17, "lower_mark_eV": -9.6, "upper_mark_eV": -2.7}, "Cl 3p": {"electrons_per_atom": 5.6, "centre_eV": -1.53, "lower_mark_eV": -2.3, "upper_mark_eV": -0.9}}, "shares_within_0.3_eV_of_the_valence_band_top_percent": {"N 2p": 85, "C 2p": 6, "O 2p": 5, "Cl 3p": 1, "H 1s": 1, "the rest": 3}, "shares_within_0.3_eV_of_the_conduction_band_bottom_percent": {"N 2p": 83, "C 2p": 5, "Nd 5d": 3, "O 2p": 2, "H 1s": 2, "the rest": 5}, "shares_of_the_highest_filled_state_percent": {"N 2p": 80, "O 2p": 10, "C 2p": 6, "H 1s": 1, "Cl 3p": 1, "the rest": 3}, "shares_of_the_lowest_empty_state_percent": {"N 2p": 82, "C 2p": 5, "Nd 5d": 4, "O 2p": 2, "H 1s": 1, "the rest": 6}}, "structure": {"cell": {"a": 8.862, "b": 10.005, "c": 9.76, "alpha": 65.53, "beta": 71.71, "gamma": 85.7}, "sites": [["Nd", "2i", 0.1107, 0.0616, 0.1723], ["C", "2i", 0.0838, 0.7952, 0.5473], ["C", "2i", 0.1251, 0.7755, 0.0349], ["C", "2i", 0.1676, 0.6658, 0.6383], ["C", "2i", 0.2425, 0.6685, 0.0993], ["C", "2i", 0.2985, 0.0325, 0.588], ["C", "2i", 0.3255, 0.5613, 0.4443], ["C", "2i", 0.373, 0.5511, 0.9092], ["O", "2i", -0.0128, 0.8549, 0.626], ["O", "2i", 0.0762, 0.7643, 0.9325], ["O", "2i", 0.0851, 0.8703, 0.0907], ["O", "2i", 0.1222, 0.8346, 0.4005], ["O", "2i", 0.1629, 0.0695, 0.69], ["O", "2i", 0.2748, 0.1346, 0.8924], ["N", "2i", 0.1149, 0.4321, 0.6356], ["N", "2i", 0.19, 0.4206, 0.1313], ["N", "2i", 0.1807, 0.3612, 0.551], ["N", "2i", 0.2052, 0.559, 0.5712], ["N", "2i", 0.2401, 0.3437, 0.0503], ["N", "2i", 0.2726, 0.5523, 0.0453], ["N", "2i", 0.3107, 0.4358, 0.4312], ["N", "2i", 0.3542, 0.4189, 0.9115], ["N", "2i", 0.4419, 0.6683, 0.3542], ["N", "2i", 0.4697, 0.6647, 0.7911], ["H", "2i", 0.0942, 0.6103, 0.7609], ["H", "2i", 0.1506, 0.1773, 0.6327], ["H", "2i", 0.1925, 0.6179, 0.2276], ["H", "2i", 0.2238, 0.1088, 0.8299], ["H", "2i", 0.279, 0.7089, 0.6357], ["H", "2i", 0.2736, 0.0405, 0.4823], ["H", "2i", 0.3547, 0.7294, 0.0674], ["H", "2i", 0.3249, 0.9206, 0.6548], ["H", "2i", 0.3723, 0.0816, 0.8862], ["H", "2i", 0.4013, 0.1066, 0.5539], ["H", "2i", 0.4117, 0.7731, 0.3341], ["H", "2i", 0.4435, 0.3618, 0.2907], ["H", "2i", 0.4978, 0.7485, 0.8139], ["H", "2i", 0.4773, 0.3448, 0.7399], ["Cl", "2i", 0.4305, 0.043, 0.177]], "relaxed_in": "r²SCAN+rVV10", "starting_structure": "a measured one from the Crystallography Open Database"}, "ground_state": {"method": "r²SCAN+rVV10", "program": "our DFT code", "energy_above_hull_meV_per_atom": 209, "magnetic_order_without_4f_moments": "none"}, "notes_on_the_results": {"notes": ["What a shell has below the lowest energy that is counted, as in the 2s bands of N, O and F, is left out, so its count can be short. That limit may run through a band here, so the marks and centres of N 2p may depend on it."]}, "run_times": {"this_property": ["Our DFT code, r²SCAN+rVV10 single point with density of states (78 atoms, 3×3×3 k-mesh, 294-point k-mesh for the density of states): 7.3 min on 16 vCPUs (Intel Xeon)."]}}